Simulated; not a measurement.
{"formula": "Cs3Ac2PaTe6", "space_group": "C2/m", "property": "magnetic ground state among collinear orders", "method": {"name": "r²SCAN+rVV10", "program": "dft", "known_error": "On compounds of Ce, Yb and the actinides in our tests, it told rightly whether a magnet has a net moment or is an antiferromagnet in 29 of 41, and gave moments to 30 of 43 that have no magnetic order."}, "notes": ["The moments are spins alone, and a site's is that within a sphere whose radius is about 0.4 of its atom's shortest bond.", "The values with spin–orbit coupling rest on a further run, with no atom moved and the spins started along c. All the others leave it out.", "Few compounds of Pa have been made, so a missing competing phase is likelier than usual.", "A partly filled 5f shell has several states in r²SCAN, and a calculation can end in one that is up to 0.1 eV per atom above the lowest, with another gap and another ranking of the magnetic orders. In our tests, r²SCAN's volumes for metals with moments on uranium, plutonium or americium ran from 6% too small to 15% too large.", "The fillings of the 5f orbitals in these states weren't compared, so some of the difference between them may not be a coupling of the spins.", "DFT can miss strong correlation in the 5f bands of protactinium, so the real states at the Fermi level may be quite different.", "r²SCAN+rVV10 can give a metal moments that are too large, or that the real one lacks, and can choose the wrong order."], "caution": "Some of these results are doubtful; see the notes after them.", "structure": {"cell": {"a": 8.274, "b": 14.317, "c": 9.303, "beta": 107.23}, "sites": [["Cs", "2a", 0, 0, 0], ["Cs", "4g", 0, 0.329, 0], ["Ac", "4h", 0, 0.1658, 0.5], ["Pa", "2d", 0, 0.5, 0.5], ["Te", "4i", 0.2491, 0, 0.704], ["Te", "8j", 0.2271, 0.3399, 0.7017]], "relaxed_in": "r²SCAN+rVV10", "starting_structure": "a calculated one from the Alexandria database"}, "values": {"magnetic_order": "antiferromagnetic", "kind_of_order_is_decided_in_this_method": true, "net_moment_μB_per_formula_unit": 0.0, "site_moments_μB": {"Pa": [1.55, -1.55]}, "with_spin_orbit": {"sizes_of_spin_moments_μB": {"Pa": 1.37}}, "without_it_on_the_same_k_points": {"sizes_of_spin_moments_μB": {"Pa": 1.55}}, "list_of_orders": [{"order": "the ground state's order (spins opposed in 2/3 of the Pa–Pa pairs at 8.27 Å and none at 9.31 Å)", "energy_meV_per_magnetic_atom": -28}, {"order": "spins opposed in 2/3 of the Pa–Pa pairs at 8.27 Å and all at 9.31 Å", "energy_meV_per_magnetic_atom": -27}, {"order": "parallel spins", "energy_meV_per_magnetic_atom": 0}, {"order": "spins opposed in none of the Pa–Pa pairs at 8.27 Å and all at 9.31 Å", "energy_meV_per_magnetic_atom": 0.2}]}, "ground_state": {"method": "r²SCAN+rVV10", "program": "dft", "energy_above_hull_meV_per_atom": 30}, "notes_on_the_results": {"notes": ["By their coarse meshes of k-points, the list's energies can be several meV off.", "The moments on protactinium are the spins alone, without the orbital moment, which opposes the spin and is usually as large or larger. The real moments on protactinium, and their order, may be quite different, and in many such metals they vanish.", "Spins are opposed in 2/3 of the Pa–Pa pairs at 8.27 Å and in none at 9.30 Å. The spins form alternating (110) layers, 6.9 Å apart. With its spins parallel, the net moment is 1.97 μB per formula unit, which counts the spin outside the spheres too.", "This is the lowest state found from seven collinear starts. The list's distances and energies, per Pa, are from rougher runs with fewer k-points, on the structure relaxed from parallel spins. With the two compared states relaxed and with the full k-points, this state lies 23 meV per Pa below parallel spins. The list leaves out further states, from −2.0 up."]}}